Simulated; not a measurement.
{"property": "adsorption energy beyond DFT", "adsorbate": "H2S", "adsorbate_name": "hydrogen sulfide", "adsorbate_formula": "H2S", "surface": "TiN(111), with a full layer of NH in the places of the next N", "series": ["Adsorption of the hydrides of Si, P, S and Cl on TiN(111), with a full layer of NH in the places of the next N, changing the element", "Adsorption of the hydrides of group 16 on TiN(111), with a full layer of NH in the places of the next N, changing the element", "Adsorption of H2S and the thiols, RSH, on TiN(111), with a full layer of NH in the places of the next N, changing the group R", "Adsorption of H2S on NHx-ended nitrides, changing the nitride", "Adsorption of H2S on TiN(111), changing how the surface is ended"], "definition": "The energy of the slab with one adsorbate, less those of the relaxed clean slab and the free adsorbate, so that a negative one means binding. It has no zero-point, thermal or spin–orbit term.", "slab": "The slab was cut from the bulk crystal, with 7 atomic layers, of which 4 are Ti. The lowest 3 are held at the bulk's places. A held layer of O covers its back. Its cell has 48 Ti, 48 N, 12 H and 12 O, and one adsorbate on one side, which is 1.08 per nm².", "structures": "A value beyond DFT is from single points on r²SCAN+rVV10's lattice and structures, and not at its own minimum. The structure with the adsorbate is the lowest found in which it stays whole, from poses that learned potentials proposed. No atom of it is within bonding distance of the surface, and it has no ordinary hydrogen bond.", "methods": {"RPA": "Exact exchange and the RPA's correlation on PBEsol's orbitals, with PAW, cutoffs of 570 eV for the orbitals and 200 eV for the response, and the DFT code's own corrections for that cutoff and for the mesh. It takes the whole slab, without spin, in a cell 26 Å high, with a shifted 2×2 mesh, and the free adsorbate in a box. The slab has Fermi–Dirac smearing of 0.1 eV.", "the functionals": "Plane-wave PAW DFT, with a dipole correction and Gaussian smearing of 0.2 eV, extrapolated to none. r²SCAN+rVV10 relaxed the slabs at a cutoff of 570 eV with a shifted 2×2 mesh, and their energies are single points with a shifted 3×3 mesh. rev-vdW-DF2 and vdW-DF2 each relaxed the lowest structure and its references again, with no search of its own (so a looser form may be lower in it) and with the slab scaled to its own lattice, at 510 eV (570 for vdW-DF2). The free adsorbate is in a box, at Γ with 0.01 eV of smearing. The DFT code's cutoffs are the middle of a smooth edge, and its single points have its search for lower electronic states. The slab's runs have no spin."}, "known_errors": {"beyond DFT": "This sort of face and adsorbate is unchecked against measurements. In tests of convergence alone, a finer mesh or a higher response cutoff moved the RPA by 0.01 eV (1%) on average.", "the functionals": "This sort of face wasn't checked against measurements. On others r²SCAN+rVV10 mostly bound small adsorbates too strongly, with mean errors of 23% for atoms, radicals and CO on bare metals, 31% for other molecules there and 41% on bare conducting compounds. Against the RPA on its own structures, on Cu, Ru, Mo and TiN, r²SCAN+rVV10 bound molecules more strongly by 0.42 eV on average (44%, in 38 cases), and atoms and radicals by 0.45 eV (12%, in 17). rev-vdW-DF2 did so by 21% and 13%. In 70 random cases, two searches that were at least as thorough as this one differed by over 0.05 eV in five (by up to 1.2 eV, or about 50%), and in a sixth only one of them found a minimum with the molecule whole. So a lower structure is missed in a few per cent or more. In 25 cases, 1.3 to 2 times the area moved the energy by 0.02 eV on average (1%), and 0.19 at most. On ten metallic faces two more held layers moved CO's and O's energies by 0.06 eV on average (2%), and by 0.13 at most."}, "notes": ["The full, ordered layer is an idealised ending."], "adsorption_energy_eV": {"RPA": -0.18, "r²SCAN+rVV10": -0.26, "rev-vdW-DF2": -0.22, "vdW-DF2": -0.21}, "agreement": "All the methods agree on the sign.", "structure": {"about": "In Å, from the slab's nearest atom, with z along the outward normal.", "cell_ang": [[10.347, 0.0, 0.0], [-5.174, 8.961, 0.0], [0.0, 0.0, 27.0]], "adsorbate": ["S -1.05 -1.81 2.21", "H -1.71 -2.96 2.00", "H -0.92 -1.60 0.88"], "nearest_atoms_of_the_slab": ["H 0.00 0.00 0.00", "H 0.01 -3.24 0.00", "H -2.81 -1.62 0.00", "N -0.08 -0.14 -1.00", "N -0.08 -3.15 -1.01", "N -2.68 -1.64 -1.01", "H -2.70 -4.67 0.02", "Ti 0.77 -1.64 -2.06", "Ti -1.81 -0.15 -2.06", "Ti -1.81 -3.13 -2.06", "H 2.49 -1.66 0.02", "H -2.68 1.33 0.02", "N -2.67 -4.63 -1.00"]}, "run_times": ["the RPA on PBEsol's orbitals, in the DFT code (123 atoms): 211 s on one H100.", "the RPA on PBEsol's orbitals, in the DFT code, 2 runs (3 to 120 atoms): 19 to 188 s each on one H200."]}